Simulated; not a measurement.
{"formula": "TaMoPt2", "space_group": "I4/mmm", "property": "relaxed structure and formation energy", "method": {"name": "r²SCAN", "program": "dft", "known_error": "On alloys and other crystals with few anions or none in our tests, it missed measured formation enthalpies by 0.05 eV per atom and volumes by 1.5% on average. Its competing phases and elements may have used any of our builds. Put on one zero, their energies agreed within 0.13 meV per atom in nine of ten, but about one magnetic run in fifty ended in another state."}, "notes": ["A learned potential took the relaxation's first steps, and DFT finished it. No distortion of lower symmetry was looked for, except any that an order of spins or orbitals brings, so the crystal may be unstable against one.", "The values with spin–orbit coupling rest on a further run, with no atom moved and the spins started along c. All the others leave it out.", "The hull is built from a list of measured and predicted phases of these elements, in the same method. Most of those were relaxed by a learned potential and then loosely by DFT, which in a few left the potential's cell as it was.", "In our tests the cohesive energies of 22 transition metals missed by 0.4 eV per atom on average, and a compound carries its elements' errors in proportion.", "The states at the Fermi level are averaged over about 0.1 eV.", "The formation energy is relative to bcc Ta, bcc Mo and fcc Pt.", "Our list of phases has no other structure of this formula, so none was compared."], "caution": "Some of these results are doubtful; see the notes after them.", "structure": {"cell": {"a": 3.898, "c": 8.228}, "sites": [["Ta", "2a", 0, 0, 0], ["Mo", "2b", 0, 0, 0.5], ["Pt", "4d", 0, 0.5, 0.25]], "relaxed_in": "r²SCAN", "before_relaxation": {"source": "a calculated one from the Alexandria database", "space_group": "I4/mmm", "cell": {"a": 3.929, "c": 8.255}, "sites": [["Ta", "2a", 0, 0, 0], ["Mo", "2b", 0, 0, 0.5], ["Pt", "4d", 0, 0.5, 0.25]]}}, "values": {"formation_energy_eV_per_atom": -0.536, "energy_above_hull_meV_per_atom": 77, "cohesive_energy_eV_per_atom": 6.77, "band_gap_eV": 0.0, "states_at_fermi_level_per_eV_per_atom": 0.68, "unenhanced_sommerfeld_coefficient_mJ_per_K2_per_mol_of_atoms": 1.6, "density_g_per_cm3": 17.72, "volume_Å3_per_atom": 15.63, "magnetic_order": "ferromagnetic", "kind_of_order_is_decided_in_this_method": false, "net_moment_μB_per_formula_unit": 0.4, "formation_energy_with_spin_orbit_eV_per_atom": -0.534, "band_gap_with_spin_orbit_eV": 0.0, "states_at_fermi_level_with_spin_orbit_per_eV_per_atom": 0.67, "dimensions_of_bonding": 3, "is_polar": false, "nearest_neighbours_Å": {"Pt–Pt": 2.76, "Ta–Mo": 2.76}, "neighbours": {"Ta": "4 Mo at 2.76 Å and 8 Pt at 2.83 Å [cuboctahedron]", "Mo": "4 Ta at 2.76 Å and 8 Pt at 2.83 Å [cuboctahedron]", "Pt": "4 Pt at 2.76 Å, 4 Ta at 2.83 Å and 4 Mo at 2.83 Å [cuboctahedron]"}, "shortest_distances_of_other_pairs_Å": {"Ta–Ta": 3.9, "Mo–Mo": 3.9}, "lowest_mixture_of_other_formulas": [{"formula": "TaPt2", "space_group": "Cmcm", "share_of_atoms": 0.75, "formation_energy_eV_per_atom": -0.817, "structure_is_from": "the Materials Project"}, {"formula": "Mo", "share_of_atoms": 0.25}], "energy_above_that_mixture_meV_per_atom": 77}, "notes_on_the_results": {"notes": ["The magnetic order is undecided, since the lowest states are too close to rank with confidence. DFT often gives a metal weak moments that the real one lacks, so this one's may not be real."]}, "run_times": {"relaxation_and_ground_state": ["The learned potential PET-MAD, first guess at the structure, which DFT may not use (4 atoms): 13 s on 4 vCPUs (AMD EPYC).", "r²SCAN single point, 5 runs: from 7 s (4 atoms, 147 k-points, spin-polarised) to 28 s (8 atoms, 300 k-points, spin-polarised, light settings) on 4 vCPUs (Intel Xeon), summing to 79 s.", "r²SCAN single point, 2 runs (8 atoms, spin-polarised): 8 s (300 k-points, light settings) and 35 s (1,728 k-points) on 16 vCPUs (Intel Xeon).", "r²SCAN relaxation (4 atoms, 600 k-points, spin-polarised, 5 steps): 22 s on 4 vCPUs (Intel Xeon).", "r²SCAN relaxation, 2 runs (spin-polarised, 4 steps): 14 s (4 atoms, 3,456 k-points) and 62 s (8 atoms, 1,728 k-points) on 16 vCPUs (Intel Xeon).", "r²SCAN single point with band energies (4 atoms, 3,456 k-points, bands at 278 k-points, spin-polarised): 12 s on 16 vCPUs (AMD EPYC).", "r²SCAN single point with density of states (4 atoms, 3,087 k-points, spin-polarised): 12 s on 16 vCPUs (Intel Xeon).", "r²SCAN+SOC single point with density of states (4 atoms, 3,087 k-points): 22 s on 16 vCPUs (Intel Xeon).", "Together these used 52 vCPU-minutes."]}}